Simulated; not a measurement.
{"material": "amorphous Ge₃₂Se₂₅Te₂₄S₁₉", "nominal_atomic_percent": {"Ge": 32.0, "S": 19.0, "Se": 25.0, "Te": 24.0}, "how_its_cells_were_made": "A learned potential (a NEP) cooled 6 melts of about 100 atoms (starting temperature 1200 K) at 0.7 K/ps, under 0.3 GPa, and another, PET-MAD, annealed them. VASP, in r²SCAN+rVV10 without spin, then relaxed each glass's atoms and volume at 0 K. The melts were cooled under a load, which was chosen to bring six trial glasses near their measured densities. So fast a quench leaves more disorder than a real glass has, and the composition may really crystallise or unmix.", "cell": "Number 6 of 6. One cell's values scatter about the glass's.", "atoms_in_the_cell": {"Ge": 32, "S": 19, "Se": 25, "Te": 24}, "structure": {"method": "A learned potential's quench, last relaxed in r²SCAN+rVV10 by our DFT code.", "cubic_cell_side_angstrom": 14.551, "positions_angstrom": {"Ge": [[13.38, 3.93, 12.06], [1.24, 14.18, 1.12], [14.54, 13.77, 7.12], [2.76, 9.21, 10.56], [8.01, 14.16, 4.54], [4.62, 3.84, 12.2], [14.42, 6.75, 10.08], [11.88, 1.2, 7.67], [6.42, 5.66, 0.3], [14.39, 5.16, 5.14], [6.35, 12.4, 7.31], [2.6, 2.48, 4.98], [9.35, 0.62, 10.68], [3.88, 0.23, 12.74], [8.71, 3.21, 3.74], [11.72, 10.27, 14.29], [2.82, 11.92, 7.97], [14.02, 12.49, 0.63], [11.57, 0.84, 13.74], [12.17, 7.03, 12.81], [12.33, 1.4, 2.78], [12.85, 7.25, 6.82], [6.64, 8.17, 2.86], [1.17, 0.73, 4.0], [4.63, 9.83, 5.5], [8.08, 11.34, 1.8], [5.54, 2.28, 4.5], [14.44, 5.63, 0.85], [9.59, 4.09, 1.12], [3.39, 6.97, 13.53], [5.9, 12.75, 13.66], [8.39, 12.38, 10.38]], "S": [[0.31, 4.18, 13.77], [4.29, 1.7, 6.26], [6.41, 5.95, 2.49], [7.28, 14.28, 10.16], [9.98, 4.95, 3.17], [8.0, 2.62, 1.69], [5.97, 0.42, 13.55], [12.76, 7.8, 8.98], [3.3, 5.61, 11.77], [0.29, 1.5, 2.03], [4.75, 12.67, 8.85], [2.17, 13.62, 6.68], [11.45, 5.05, 12.09], [8.2, 9.11, 1.48], [5.52, 7.53, 14.0], [7.1, 3.69, 5.22], [10.43, 13.17, 10.78], [14.24, 7.55, 12.15], [5.48, 11.9, 5.34]], "Se": [[14.45, 4.39, 9.99], [7.54, 14.41, 6.88], [12.36, 4.96, 6.39], [11.69, 2.91, 0.66], [13.76, 4.48, 2.95], [8.89, 12.0, 3.97], [2.38, 13.44, 3.1], [1.48, 3.96, 6.4], [2.49, 9.08, 12.94], [3.79, 12.41, 12.62], [3.88, 3.34, 3.18], [11.26, 8.85, 6.01], [6.2, 0.39, 3.22], [5.06, 3.7, 14.54], [6.82, 3.67, 11.33], [13.16, 1.62, 11.98], [5.85, 12.07, 1.38], [0.37, 7.41, 5.64], [10.11, 2.13, 9.1], [2.61, 9.91, 6.75], [8.7, 5.62, 14.05], [12.48, 6.97, 0.64], [2.25, 1.13, 14.16], [13.71, 0.45, 5.19], [1.97, 7.41, 9.21]], "Te": [[6.85, 7.39, 10.79], [10.49, 8.88, 12.3], [9.15, 1.63, 13.0], [13.25, 11.98, 12.8], [7.65, 11.08, 12.63], [13.97, 0.47, 9.26], [8.01, 8.19, 5.02], [1.36, 11.44, 10.06], [3.37, 1.96, 10.86], [5.32, 9.55, 9.97], [9.74, 12.34, 14.52], [10.08, 1.25, 4.77], [6.24, 3.8, 8.87], [7.88, 6.03, 8.65], [11.9, 13.24, 2.11], [8.12, 10.74, 8.37], [0.4, 10.29, 1.59], [2.26, 6.55, 1.33], [13.12, 11.57, 7.13], [12.2, 9.31, 3.7], [5.91, 7.97, 6.74], [14.28, 11.08, 4.26], [4.24, 9.22, 3.02], [10.88, 13.19, 6.93]]}}, "density": {"method": "The volume that VASP's r²SCAN+rVV10 gave after the learned potential's quench.", "known_error": "It was about 4% under the measured density in 32 chalcogenide glasses and films.", "g_per_cm3": 4.3}, "thermal_conductivity": {"method": "Calculated by the harmonic theory of Allen and Feldman, in r²SCAN+rVV10 without spin, by our plane-wave PAW DFT code. That relaxed the cell's atoms again at its volume, to 0.003 eV/Å, and found its force constants by perturbation theory, at 300 eV and Γ. They were interpolated to 4×4×4 wavevectors, with the long-ranged forces of the Born charges. A mode's diffusivity sums its couplings to the others by the heat flux, and we gave that sum's delta function a Gaussian's standard deviation of 0.43 meV, which is four spacings of the lower half of the modes. The modes have Bose–Einstein statistics, and the structure is frozen at every temperature. Anharmonicity, the long free paths of sound waves, any electrons' heat and a film's interfaces are left out.", "known_error": "It usually reads low, and it failed its check on changes. For about 35 chalcogenide glasses and films at room temperature, it gave a median of about 0.75 of the measured value, and 0.6 to 1.15 for eight in ten. Most bulk selenides read about 0.7, as did Ge₂Sb₂Te₅, the best-measured film, while one laboratory's films and two Te-rich glasses mostly read high. It followed the changes among bulk Ge–Ga–Se glasses, but among like tellurides it did worse than assuming none. Other temperatures are unchecked, and many such glasses soften or crystallise below 600 K.", "at_300_k_w_per_m_k": 0.14, "along_x_y_and_z_at_300_k_w_per_m_k": [0.138, 0.128, 0.153], "by_temperature_w_per_m_k": {"100 K": 0.126, "150 K": 0.134, "200 K": 0.137, "250 K": 0.139, "300 K": 0.14, "400 K": 0.141, "500 K": 0.141, "600 K": 0.142}}, "dielectric_response": {"method": "Perturbation theory in r²SCAN+rVV10 by our DFT code, on one shifted k-point, with the ions' part from the harmonic modes at Γ. One soft mode can dominate that part in a cell.", "known_error": "These weren't checked against measurements, and defect levels in a quenched cell's gap can inflate them. In 99 chalcogenide cells the electronic constant was a median 6% above that of a method in VASP, and the static one 9%. In this cell, the program warned that the k-points may be too few for this response.", "electronic_dielectric_constant": 8.37, "static_dielectric_constant": 13.3, "mean_born_charges_e": {"Ge": 2.43, "S": -1.67, "Se": -1.4, "Te": -0.45}}, "run_times": ["r²SCAN+rVV10 relaxation, perturbation theory with a field and Allen–Feldman sums in our DFT code (100 atoms): 1,131 s on 16 vCPUs (AMD EPYC)."]}